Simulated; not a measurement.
{"formula": "Hf2(PO4)2(SeO4)", "space_group": "Cc", "property": "refractive index and optical absorption", "method": {"name": "r²SCAN by independent particles, moved to HSE06's gap, without excitons, local fields, phonons or spin–orbit coupling", "program": "dft", "known_error": "In our tests on 54 crystals with direct gaps over 1.2 eV, it missed the refractive index measured below the gap by 3% on average, while Abbe numbers were about a quarter too high, and absorption near the edge was often only half the measured."}, "notes": ["Coordinates of k are in the reciprocal axes of the conventional cell.", "The remaining notes are on the crystal's structure and ground state.", "The gap in r²SCAN is typically 20 to 30% too narrow, by our tests."], "values": {"refractive_index_at_long_wavelengths": 1.64, "electronic_permittivity": 2.7, "refractive_index_at_589_nm": 1.66, "refractive_index_at_589_nm_by_polarisation": {"nearly perpendicular to the bc plane": 1.65, "along b": 1.66, "at 7° from c": 1.67}, "birefringence_at_long_wavelengths": 0.017, "birefringence_at_589_nm": 0.018, "abbe_number": 52, "onset_of_direct_absorption_at_1_per_μm_eV": 5.8, "onset_above_band_gap_eV": 0.24, "onset_of_direct_absorption_at_10_per_μm_eV": 7.18, "direct_absorption_at_589_nm_per_μm": 0, "efficiency_of_an_ideal_solar_cell_0.5_μm_thick_by_direct_absorption_percent": 0.0}, "structure": {"cell": {"a": 15.442, "b": 8.964, "c": 9.235, "beta": 124.06}, "sites": [["Hf", "4a", 0, 0.2312, 0], ["Hf", "4a", 0.2149, 0.2538, 0.6418], ["P", "4a", 0.1117, 0.0278, 0.8258], ["P", "4a", 0.2473, 0.394, 0.3248], ["Se", "4a", 0.4584, 0.0964, 0.8064], ["O", "4a", 0.032, 0.0687, 0.1691], ["O", "4a", 0.0478, 0.1243, 0.8707], ["O", "4a", 0.0615, 0.3224, 0.4691], ["O", "4a", 0.1467, 0.3216, 0.173], ["O", "4a", 0.1696, 0.1284, 0.7741], ["O", "4a", 0.1862, 0.0719, 0.4803], ["O", "4a", 0.2548, 0.3685, 0.4962], ["O", "4a", 0.2425, 0.4373, 0.7897], ["O", "4a", 0.3451, 0.3292, 0.3436], ["O", "4a", 0.3637, 0.1678, 0.814], ["O", "4a", 0.4623, 0.0831, 0.3306], ["O", "4a", 0.4433, 0.1259, 0.6201]], "relaxed_in": "r²SCAN", "starting_structure": "a guess, made by putting other elements into another crystal's structure, and relaxing or resizing it with learned potentials"}, "ground_state": {"method": "r²SCAN", "program": "dft", "energy_above_hull_meV_per_atom": 0, "magnetic_order": "none"}, "notes_on_the_results": {"notes": ["Every transition is moved up by 1.31 eV, which makes the least direct gap 5.59 eV, as in HSE06. The band gap in HSE06 is 5.56 eV, and without phonons nothing is absorbed between the two.", "The transition across r²SCAN's least direct gap, at the zone-boundary point k = (1, 0, 0), is weak: its Kane energy 2|p|²/m is 0.02 eV, as a mean over polarisations. The first transition at that point whose mean Kane energy is 1 eV or more lies 1.76 eV higher.", "Some polarisation reaches 1 per μm at 5.78 eV, and at 5.91 eV all of them do, a spread of 0.13 eV. The first polarisation lies along b and the last nearly perpendicular to the bc plane, 90° apart.", "Up to 13 eV, the mean ε₂, smoothed by 0.1 eV, has peaks of 0.34 at 6.3 eV, 3.1 at 8.0 eV, 2.6 at 9.1 eV and 2.8 at 12.5 eV.", "The onsets share the error of HSE06's gap. In our tests on crystals other than halides to which it gave 4 to 6 eV, HSE06 missed 14 measured band gaps by 0.4 eV on average, nearly always too narrow, and 28 edges of absorption by as much, either way."]}, "run_times": {"this_property": ["HSE06 single point with band energies (34 atoms, 16 k-points, bands at 4 k-points): 66 s on 16 vCPUs (AMD EPYC).", "r²SCAN single point with independent-particle optics (34 atoms, 36 k-points, 279 bands, k·p interpolation between the k-points): 83 s on 16 vCPUs (AMD EPYC).", "r²SCAN single point with independent-particle optics (34 atoms, 36 k-points, 1 k-point for the optics, 81 empty bands): 33 s on 16 vCPUs (AMD EPYC).", "Together these used 49 vCPU-minutes."]}}